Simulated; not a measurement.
{"formula": "ZnTi(SO4)3", "space_group": "R3c", "property": "electric field gradients and quadrupole couplings", "method": {"name": "r²SCAN", "program": "dft", "known_error": "In our tests on 74 crystals, 83 quadrupole couplings of various elements lay typically 10% from the measured ones, and within 25% four times in five, though small ones can be far off."}, "notes": ["The gradients are for atoms at rest. Vzz is the tensor's principal value of largest size. A coupling is the size of eQVzz/h, for the isotope's tabulated quadrupole moment Q (Stone, IAEA, INDC(NDS)-0833, 2021). A site's number counts its element's sites in the structure's order.", "The remaining notes are on the crystal's structure and ground state.", "The gap in r²SCAN is typically 20 to 30% too narrow, by our tests."], "caution": "The crystal's structure or ground state is in some doubt; see the notes after the results.", "values": {"sites": {"Zn": {"Vzz_1e21_V_per_m2": -1.2, "asymmetry": 0.0, "Vzz_axis": "along c", "isotope": "67Zn", "quadrupole_coupling_size_MHz": 3.54, "highest_NQR_line_MHz": 1.06}, "Ti": {"Vzz_1e21_V_per_m2": -0.6, "asymmetry": 0.0, "isotope": "49Ti", "quadrupole_coupling_size_MHz": 3.57, "highest_NQR_line_MHz": 0.765}, "S": {"Vzz_1e21_V_per_m2": -3.83, "asymmetry": 0.33, "isotope": "33S", "quadrupole_coupling_size_MHz": 6.43, "highest_NQR_line_MHz": 3.27}, "O1": {"Vzz_1e21_V_per_m2": 13.6, "asymmetry": 0.08, "isotope": "17O", "quadrupole_coupling_size_MHz": 8.39, "highest_NQR_line_MHz": 2.51}, "O2": {"Vzz_1e21_V_per_m2": 14.4, "asymmetry": 0.09, "isotope": "17O", "quadrupole_coupling_size_MHz": 8.91, "highest_NQR_line_MHz": 2.67}, "O3": {"Vzz_1e21_V_per_m2": 14.1, "asymmetry": 0.21, "isotope": "17O", "quadrupole_coupling_size_MHz": 8.72, "highest_NQR_line_MHz": 2.59}, "O4": {"Vzz_1e21_V_per_m2": 14.4, "asymmetry": 0.11, "isotope": "17O", "quadrupole_coupling_size_MHz": 8.92, "highest_NQR_line_MHz": 2.67}}}, "structure": {"cell": {"a": 8.233, "c": 23.544}, "sites": [["Zn", "6a", 0, 0, 0.0058], ["Ti", "6a", 0, 0, 0.2018], ["S", "18b", -0.0035, 0.2861, 0.1033], ["O", "18b", 0.0785, 0.2272, 0.0591], ["O", "18b", 0.0653, 0.2146, 0.7492], ["O", "18b", 0.1208, 0.4772, 0.1209], ["O", "18b", 0.1785, 0.4498, 0.8199]], "relaxed_in": "r²SCAN", "starting_structure": "a calculated one from the Materials Project"}, "ground_state": {"method": "r²SCAN", "program": "dft", "energy_above_hull_meV_per_atom": 0, "magnetic_order": "none"}, "notes_on_the_results": {"notes": ["The remaining notes are on the crystal's structure and ground state.", "The crystal's relaxation moved far from the starting structure."]}, "run_times": {"this_property": ["r²SCAN single point with electric field gradients (34 atoms, 108 k-points): 13 s on 16 vCPUs (AMD EPYC)."]}}